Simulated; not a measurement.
{"formula": "Ba2Ag", "space_group": "Pnma", "property": "magnetic moments under pressure", "method": {"name": "r²SCAN+rVV10, from cells of slightly less and more volume with the shape and atoms relaxed, at 0 K", "program": "dft", "known_error": "In our tests of r²SCAN on three strongly magnetic metals, the net moment's fall with pressure was within 12% of the measured one in two of them, but three times too small in YFe₂, and in 29 crystals whose d ln m/d ln V was 1 or more, another meta-GGA found no magnetic order in half, and typically differed by a factor of two in the rest."}, "notes": ["The remaining notes are on the crystal's structure and ground state.", "r²SCAN+rVV10 can give a metal moments that are too large, or that the real one lacks, and can choose the wrong order."], "caution": "Some of these results are doubtful; see the notes after them.", "values": {"log_moment_slope_with_log_volume": null, "hydrostatic_bulk_modulus_GPa": 12.5}, "structure": {"cell": {"a": 6.954, "b": 4.801, "c": 16.255}, "sites": [["Ba", "4c", 0.1356, 0.25, 0.1665], ["Ba", "4c", 0.3606, 0.25, 0.9069], ["Ag", "4c", 0.386, 0.25, 0.5162]], "relaxed_in": "r²SCAN+rVV10", "starting_structure": "a calculated one from the Alexandria database"}, "ground_state": {"method": "r²SCAN+rVV10", "program": "dft", "energy_above_hull_meV_per_atom": 7, "magnetic_order": "ferromagnetic"}, "notes_on_the_results": {"notes": ["With 2% less and more volume (steps of 0.02 in ln V), and the shape and atoms relaxed, in the same magnetic order, the pressure changes by +0.27 and −0.23 GPa, which is a bulk modulus of 12.5 GPa. Each 1% of volume changes a by 0.49%, b by 0.15% and c by 0.36%.", "The integral of the spin density's size, which is 0.33 μB per atom, changes by +1.64% when squeezed and by −2.96% when stretched. Those make no single slope, as where the spin state changes. The squeezed side alone gives a d ln m/d ln V of −0.82 and the stretched side −1.48, and neither counts as a result.", "Its elastic constants didn't settle whether the structure is mechanically stable, and these results are for it with its symmetry kept.", "The remaining notes are on the crystal's structure and ground state.", "Another structure of this formula, one built by analogy with a form of Mg₂Ag, in space group I4/mmm, lies 6 meV per atom below the crystal.", "In its magnetic order, a distortion shifts atoms by up to 0.02 Å, which is averaged out in the structure that is given."]}, "run_times": {"this_property": ["r²SCAN+rVV10 relaxation in a fixed cell, 7 runs (24 atoms, 84 k-points, spin-polarised): from 8.7 min to 18 min (both of those: 3 steps) on 16 vCPUs (Intel Xeon), summing to 94 min."]}}